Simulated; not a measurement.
{"formula": "La2CoNi3P4", "space_group": "P-4m2", "property": "orbital make-up of the electronic states", "method": {"name": "r²SCAN, with Löwdin's projections of the states", "program": "our DFT code", "known_error": "In our tests on 61 crystals, our DFT code and VASP agreed within 0.05 eV on a centre and 1 point on a share nine times in ten, but another choice of orbitals often changes a share by 10 to 60% of itself, and typically moves a centre by 0.1 eV, or by 0.3 for an early metal's d and 0.7 for a metal's p."}, "notes": ["Our DFT code projects the states on free atoms' orbitals, made orthogonal by Löwdin's method, and our own script averages over energy, so counts and shares are approximate.", "A shell's centre is the mean energy of the middle 80% of its filled states, over all its element's atoms, and its marks are the means around their 10% and 90% points. Its count includes its share of the bonds, so a formally empty shell has one too.", "Energies are from the Fermi level, and states are counted down to −12 eV, or −17 for La 5d and P 3p. A shell may have gaps between its marks, so its centre is a mean and needn't be a level. Weight in a distant band can pull a mark far out, and the centre too.", "Densities of states are of both spins, and are converged to about 5%, except beside narrow peaks and in dips. Those at the Fermi level are averaged over about 0.1 eV, so beside a steep edge they take in its tail.", "The rest of the states lies in shells that aren't named, such as most elements' outer s, or in no orbital, as between the atoms. Most metals' empty p shells aren't projected on, so their neighbours' counts and shares take in part of that weight.", "The d shell of La is wide enough to take in part of the neighbours' states, so its weight in the filled states and at the Fermi level can be too high.", "The f shell of La is empty in the free atom, so its count is mixed in from other states, and its weight in the filled states and at the Fermi level depends much on the projection.", "The remaining notes are on the crystal's structure and ground state.", "r²SCAN puts the magnetic metals Cr, Fe and Co too low in energy beside many of their compounds, so one that has been made can seem unstable, most of all where that element is among its competing phases.", "r²SCAN can give a metal moments that are too large, or that the real one lacks, and can choose the wrong order."], "caution": "The crystal's structure or ground state is in some doubt; see the notes after the results.", "values": {"filled_shells": {"La 5d": {"electrons_per_atom": 2.4, "centre_eV": null, "lower_mark_eV": null, "upper_mark_eV": -0.6}, "La 4f": {"electrons_per_atom": 0.2, "centre_eV": -2.15, "lower_mark_eV": -6.0, "upper_mark_eV": -0.3}, "Co 3d": {"electrons_per_atom": 7.8, "centre_eV": -2.23, "lower_mark_eV": -4.4, "upper_mark_eV": -0.8}, "Ni 3d": {"electrons_per_atom": 8.8, "centre_eV": -2.48, "lower_mark_eV": -4.5, "upper_mark_eV": -1.2}, "P 3p": {"electrons_per_atom": 3.7, "centre_eV": -4.3, "lower_mark_eV": -7.0, "upper_mark_eV": -1.3}}, "states_at_the_fermi_level_per_eV_per_atom": 0.27, "mean_states_per_eV_per_atom_in_ranges_from_the_fermi_level": {"−1.5 to 0 eV": 0.72, "−0.3 to 0 eV": 0.4, "0 to 0.3 eV": 0.21, "0 to 1.5 eV": 0.37}, "shares_at_the_fermi_level_percent": {"Ni 3d": 32, "P 3p": 27, "La 5d": 15, "Co 3d": 12, "La 4f": 4, "the rest": 10}, "states_at_the_fermi_level_per_eV_per_atom_of_its_element": {"La 5d": 0.21, "La 4f": 0.06, "Co 3d": 0.32, "Ni 3d": 0.3, "P 3p": 0.18}}, "structure": {"cell": {"a": 4.073, "c": 9.308}, "sites": [["La", "2g", 0, 0.5, 0.2516], ["Co", "1a", 0, 0, 0], ["Ni", "1b", 0.5, 0.5, 0], ["Ni", "2g", 0, 0.5, 0.6087], ["P", "1c", 0.5, 0.5, 0.5], ["P", "1d", 0, 0, 0.5], ["P", "2g", 0, 0.5, 0.8712]], "relaxed_in": "r²SCAN", "starting_structure": "a calculated one from the Alexandria database"}, "ground_state": {"method": "r²SCAN", "program": "our DFT code", "energy_above_hull_meV_per_atom": 24, "magnetic_order": "ferromagnetic", "kind_of_order_is_decided_in_this_method": false}, "notes_on_the_results": {"notes": ["Part of La 5d lies far down, among the s bands, which pull its lower mark down to −10.2 eV, and can pull its centre too, which comes out at −3.53 eV, so neither is given as a value.", "Within 1.5 eV of the Fermi level the density of states, per eV and atom and averaged over about 0.1 eV, is highest (1.25) at −1.45 eV. It stays above half of that from −2.88 to −0.83 eV, which reaches beyond those 1.5 eV. Within 1.5 eV of the Fermi level it is lowest (0.20) at +0.25 eV.", "The remaining notes are on the crystal's structure and ground state.", "The magnetic order is undecided, since the lowest states are too close to rank with confidence."]}, "run_times": {"this_property": ["Our DFT code, r²SCAN single point with density of states (10 atoms, 324 k-points, 1,792-point k-mesh for the density of states, spin-polarised): 80 s on 16 vCPUs (AMD EPYC)."]}}